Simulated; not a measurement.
{"formula": "SrZn2O3", "space_group": "Immm", "property": "large polarons", "method": {"name": "r²SCAN, by Fröhlich's model and Feynman's solution of it, from the band masses, the Born charges and the vibrations at Γ", "program": "dft", "known_error": "In our tests on six simple semiconductors and halides, the electrons' coupling lay within 20% of the value that follows from measurements in five (listed by Devreese, arXiv:cond-mat/0004497) and was half of it in CuCl (whose measured phonon we took from memory), and holes, edges of d or f bands and compounds of Pb, Bi or Po weren't tested."}, "notes": ["Masses are in electron masses, at the polar phonons' energy from each band edge, and α is the Fröhlich coupling. The model leaves out short-range forces, which can trap a carrier whatever its α.", "Here k is in the reciprocal vectors of the cell that is given.", "The remaining notes are on the crystal's structure and ground state.", "The gap of an oxide of Zn, Cd, In or tetravalent Sn in r²SCAN is often half the real one."], "structure": {"cell": {"a": 3.322, "b": 4.261, "c": 10.433}, "sites": [["Sr", "2a", 0, 0, 0], ["Zn", "4i", 0, 0, 0.3119], ["O", "2c", 0.5, 0.5, 0], ["O", "4j", 0.5, 0, 0.1986]], "relaxed_in": "r²SCAN", "starting_structure": "a calculated one from the Open Quantum Materials Database"}, "values": {"electron_frohlich_coupling": 1.68, "electron_polaron_binding_meV": 97, "electron_polaron_mass_m_e": 0.43, "hole_frohlich_coupling": 3.91, "hole_polaron_binding_meV": 232, "hole_polaron_mass_m_e": null, "mean_longitudinal_polar_phonon_meV": 56}, "ground_state": {"method": "r²SCAN", "program": "dft", "energy_above_hull_meV_per_atom": 33, "magnetic_order": "none"}, "notes_on_the_results": {"notes": ["ε∞ is 4.14 and ε₀ is 21.4, and 1/ε∞ − 1/ε₀, as a mean over directions, is 0.192. The longitudinal polar modes that screen most lie between 30 and 77 meV.", "Electrons, at Γ: the conductivity mass is 0.31, and α uses ⟨√m⟩² = 0.30. Summed over the polar modes, α is 1.68, and with a mean phonon of 56 meV the length √(ħ/2mω) is 14.9 Å. The polaron is bound by 96.8 meV, and its mass is 0.43.", "Holes, at the zone-boundary point k = (0.5, 0.5, 0): the conductivity mass is 1.2, and α uses ⟨√m⟩² = 1.7. Summed over the polar modes, α is 3.91, and with a mean phonon of 56 meV the length √(ħ/2mω) is 6.3 Å. The polaron is bound by 232 meV, and its mass is 4.8. With the band's anisotropy, the coupling adds to the polaron's mass, to first order, as α = 6.07 would in a round band. By direction and band, the masses run from about 0.42 to 8.1 or more, so one mass stands for them only roughly. The polaron's mass counts as no value, since at so strong a coupling it rises steeply with any error in α, and the carrier may trap itself.", "Each band within 0.12 eV of an edge is calculated out to 0.4 Å⁻¹ from it, and interpolated smoothly between the calculated directions. The conductivity mass is from the carriers' mean squared speed in those bands, by Boltzmann's weights. Their kT is set to two fifths of the phonons' energy, so that a parabolic band's current would be carried at that energy.", "For the coupling and the range of masses, a band is taken as a parabola in each direction, which understates α and the polaron's mass where it flattens further out. Where it doesn't reach the phonons' energy, the parabola is fitted where it comes nearest to that, and is rough. In the coupling, a split-off band counts by its Boltzmann factor at 300 K, or is left out if it's over 0.04 eV away and flat in some direction. A polaron's mass is the conductivity mass times the factor that Feynman's whole solution gives for the ellipsoid that best fits its band.", "The remaining notes are on the crystal's structure and ground state.", "The crystal's relaxation began in space group Pmmn with 12 atoms in the primitive cell, and ended within 0.03 Å of the higher symmetry of space group Immm."]}, "run_times": {"this_property": ["r²SCAN DFPT Γ-point phonons, permittivity and Born charges with their ground state (6 atoms, 200 k-points, further k-points of its own for the field's response): 25 s on 16 vCPUs (Intel Xeon).", "r²SCAN single point with band energies, 2 runs (6 atoms, 144 k-points): 8 s (bands at 56 k-points) and 10 s (bands at 105 k-points) on 4 vCPUs (Intel Xeon).", "Together these used 7.9 vCPU-minutes."]}}